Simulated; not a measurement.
{"formula": "BaSr3Au4", "space_group": "Im-3m", "property": "optical response and colour of a metal", "method": {"name": "r²SCAN", "program": "dft", "known_error": "In our tests on 21 metals, its reflectance near 633 nm missed the measured one by 4 percentage points in the median, but by 19 to 28 in copper, TiN and AuAl₂, and in an earlier test by 38 in VN."}, "notes": ["The spectrum is that of independent particles, without local fields or spin–orbit coupling. The free electrons' damping isn't calculated, but taken as 0.1 eV. The transitions between bands are smeared by 0.1 eV, and their lifetimes, which would smooth peaks and dips, are left out.", "A reflectance is a flat surface's at normal incidence, and the colour is that of its mirror reflection in daylight. They and ε are means over polarisations. The film is free-standing and has that mean ε, and the sunlight is AM1.5G. The sphere is far smaller than the wavelength, and a value for a range is a mean over photon energy. The dip is the lowest clear local minimum from 390 to 750 nm, and its place is only rough.", "r²SCAN puts the filled d bands of Au too high, so any transitions from them begin too low, in a true metal by some tenths of an eV.", "The lowest plasmon is taken as the first energy at which ε₁ rises through zero with an ε₂ under 2, or under 5 if that zero is sharp. The strongest peak of energy loss can lie far higher. Over 8 eV ε₁ often grazes zero, so the plasmon can be many eV wide, and another zero could have counted. Its energy hasn't been tested against measurement."], "values": {"unscreened_plasma_energy_of_free_electrons_eV": 5.27, "lowest_plasmon_eV": 9.6, "interband_onset_eV": null, "reflectance_percent": {"450 nm": 16, "550 nm": 48, "633 nm": 49, "650 nm": 50}, "permittivity_at_633_nm": {"ε1": -3.3, "ε2": 6.0}, "dip_in_reflectance": {"wavelength_nm": 460, "reflectance_percent": 15}, "interband_ε2": {"0.5 eV": 35, "0.75 eV": 11, "1 eV": 6.5, "1.25 eV": 6.0, "1.5 eV": 5.1, "2 eV": 5.7, "3 eV": 5.0, "5 eV": 5.5}, "plasmonic_quality_−ε1/ε2_at_633_nm": 0.54, "colour_CIELAB": {"L*": 72, "a*": -5, "b*": 38, "C*": 38}, "sunlight_absorbed_by_an_opaque_piece_percent": 40, "daylight_through_a_10_nm_film_percent": 62, "absorption_of_a_small_sphere_in_water_um2_per_um3": {"400 to 700 nm": 35, "700 to 1350 nm": 12}, "mean_interband_ε2_from_800_to_2500_nm": 10}, "structure": {"cell": {"a": 7.707}, "sites": [["Ba", "2a", 0, 0, 0], ["Sr", "6b", 0, 0.5, 0.5], ["Au", "8c", 0.25, 0.25, 0.25]], "relaxed_in": "r²SCAN", "starting_structure": "a calculated one from the Alexandria database"}, "ground_state": {"method": "r²SCAN", "program": "dft", "energy_above_hull_meV_per_atom": 58, "magnetic_order": "none"}, "notes_on_the_results": {"notes": ["The mean ε₁ first rises through zero at 2.54 eV, but with an ε₂ of 2.8 that is too damped to count as a plasmon. With such a loss a zero counts only if its width is under a fifth of its energy, and this one's width is 0.52 eV. The lowest zero that is sharp, or has little loss, is the plasmon at 9.60 eV.", "Up to 8 eV, the mean ε₂ of the transitions between bands has local peaks of 8.6 at 3.4 eV and 6.3 at 5.1 eV. It is already over 1 at 0.3 eV, the lowest energy that is looked at, so no onset is given. A clear window, in which it stays under 1 just above the plasmon, is looked for only where the plasmon lies under 5 eV.", "Between 0.5 and 5 eV, a small sphere of it in water absorbs with its most prominent peak at 2.36 eV, where its cross-section for each volume is 60 μm² per μm³ and ε is −2.0 + 3.6i. The sphere's plasmon needs ε₁ near −3.5 and a small ε₂."]}, "run_times": {"this_property": ["r²SCAN single point with independent-particle optics (8 atoms, 7×7×7 k-mesh, 144 bands, k·p interpolation between the k-points): 61 s on 4 vCPUs (AMD EPYC)."]}}